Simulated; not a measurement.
{"material": "amorphous Si₈₂N₁₈ at 2.577 g/cm³", "nominal_atomic_percent": {"N": 18.0, "Si": 82.0}, "how_its_cells_were_made": "Learned potentials (NEPs) cooled 6 melts of about 100 atoms (starting temperature 2500 to 3000 K) at 4.9 to 340 K/ps, at the stated density. Of several coolings of each, the amorphous one of lowest energy was annealed by the learned potential PET-MAD. The amorphous ones were 6 from NEP89. VASP, in r²SCAN+rVV10 without spin, then relaxed each glass's atoms at 0 K. Springs hindered gas molecules from forming while it was hot, and where there is Si they also hinder any O from bonding to C or H. The density is an input. So fast a quench leaves far more dangling bonds than a real film has, and the composition may really crystallise or unmix.", "cells": 6, "density": {"method": "It's an input.", "g_per_cm3": 2.58}, "pressure": {"method": "The static pressure at that density, in r²SCAN+rVV10 by our DFT code.", "known_error": "It was within 1.5 GPa of VASP's in 19 films. It depends on the quench, and isn't a prediction of a deposited film's stress.", "gpa": 2.2}, "thermal_conductivity": {"method": "Calculated by the harmonic theory of Allen and Feldman, in r²SCAN+rVV10 without spin, by our plane-wave PAW DFT code. That relaxed each cell's atoms again at its volume, to 0.003 eV/Å, and found its force constants by perturbation theory, at 500 eV and the k-point (¼, ¼, ¼). They were interpolated to 4×4×4 wavevectors. The long-ranged forces of the Born charges are left out in every cell, where the filled and empty levels at that k-point, which may be a defect's, lie within 0.5 eV, and the levels there are smeared by 0.05 eV. A mode's diffusivity sums its couplings to the others by the heat flux, and we gave that sum's delta function a Gaussian's standard deviation of 1.2 to 1.3 meV, which is four spacings of the lower half of the modes. The modes have Bose–Einstein statistics, and the structure is frozen at every temperature. Anharmonicity, the long free paths of sound waves, any electrons' heat and a film's interfaces are left out.", "known_error": "It failed its check, and can read far too low. For 17 films of silicon nitride, silicon and carbon at room temperature, it gave a median 0.7 of the measured value, and 0.4 to 1.0 for eight in ten. It told them apart no better than one constant does. Hydrogenated silicon came out at a third of the measured value, and a bulk diamond-like carbon at under a tenth. Three carbon films read 0.8 to 1.5 at room temperature, and 0.4 to 0.9 at 100 K.", "numerical_tests": "In tests on ten networks' cells, more k-points moved the value at 300 K by 1% or less, and the Born charges' forces by up to 3%. Twice the atoms raised silicon's by 11%. VASP's force constants, with our own sum, agreed within about 1% in one cell.", "cautions": ["Some of these results are doubtful; see the notes after them."], "at_300_k_w_per_m_k": 0.807, "its_standard_error_over_the_cells": 0.01, "by_cell_at_300_k_w_per_m_k": {"1": 0.781, "2": 0.788, "3": 0.809, "4": 0.828, "5": 0.769, "6": 0.867}, "thermal_diffusivity_at_300_k_mm2_per_s": 0.437, "by_temperature_w_per_m_k": {"100 K": 0.447, "150 K": 0.611, "200 K": 0.709, "250 K": 0.769, "300 K": 0.807, "400 K": 0.85, "500 K": 0.872, "600 K": 0.885}, "notes_on_the_results": {"cautions": ["In cells 2 and 3, halving or doubling the Gaussian changes the value at 300 K by 11%.", "In every cell, halving or doubling the Gaussian changes the value at 100 K by 12 to 19%."]}}, "minimum_thermal_conductivity": {"method": "Cahill and Pohl's formula, for comparison, with the speeds of sound from Voigt's averages of VASP's r²SCAN+rVV10 elastic constants. For those a learned potential proposed how the ions follow a strain.", "known_error": "For 17 films, the value at 300 K was a median 0.75 of the measured one, and 0.55 to 1.5 for eight in ten. It told them apart no better than one constant does.", "longitudinal_and_transverse_speeds_km_per_s": [8.28, 4.71], "at_300_k_w_per_m_k": 1.2, "at_high_temperature_w_per_m_k": 1.5}, "thermodynamics": {"method": "Our harmonic sums over the same r²SCAN+rVV10 modes of our DFT code, at constant volume.", "known_error": "They weren't checked against measurements. They leave out anharmonicity, expansion, the glass transition and the configurational entropy.", "heat_capacity_j_per_g_k": {"100 K": 0.261, "150 K": 0.425, "200 K": 0.553, "250 K": 0.648, "300 K": 0.717, "400 K": 0.806, "500 K": 0.858, "600 K": 0.89}, "vibrational_entropy_at_300_k_j_per_k_and_mole_of_atoms": 17.4, "zero_point_energy_mev_per_atom": 73.6}, "vibrations": {"method": "Our sums over the same harmonic r²SCAN+rVV10 modes and Allen–Feldman diffusivities of our DFT code, with the cells pooled. A participation ratio is 1 where all atoms share a mode's energy equally.", "known_error": "They weren't checked against measurements. In four cells of various glasses, VASP's wavenumbers agreed within about 5 cm⁻¹ (root mean square). So small a cell describes the lowest band poorly, and overstates a localised mode's participation ratio.", "columns": ["per cent of the modes", "their mean diffusivity in mm²/s", "per cent of the conductivity at 300 K", "their mean participation ratio at Γ"], "by_wavenumber_per_cm": {"0 to 100": [3.2, 1.666, 16.2, 0.36], "100 to 200": [21.0, 0.592, 37.1, 0.49], "200 to 300": [13.6, 0.571, 21.6, 0.5], "300 to 400": [16.1, 0.391, 15.6, 0.47], "400 to 500": [20.6, 0.172, 7.7, 0.37], "500 to 600": [11.2, 0.071, 1.5, 0.19], "600 to 700": [2.8, 0.023, 0.1, 0.11], "700 to 800": [2.5, 0.011, 0.0, 0.04], "800 to 900": [4.5, 0.021, 0.1, 0.06], "900 to 1000": [3.8, 0.02, 0.1, 0.06], "1000 to 1100": [0.6, 0.003, 0.0, 0.04], "1100 to 1200": [0.2, 0.0, 0.0, 0.02]}}, "run_times": ["r²SCAN+rVV10 relaxation, perturbation theory and Allen–Feldman sums in our DFT code, 6 runs (100 atoms): 455 to 650 s each on 16 vCPUs (AMD EPYC)."]}